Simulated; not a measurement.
{"formula": "Zn11AlSn", "space_group": "C2/m", "property": "plasma frequency and Fermi velocity", "method": {"name": "r²SCAN", "program": "The DFT code and BoltzTraP2 26.3.1", "known_error": "In our tests on 28 metals, its plasma frequencies missed the measured ones by 13% in the median and were mostly too high, most of all in the magnets Fe and FeSn, at 1.7 and 2.6 times the measured."}, "notes": ["BoltzTraP2 interpolated the bands from 6280 irreducible k-points. The sums over the Fermi surface are at 300 K, without spin–orbit coupling. The plasma frequency is Drude's, unscreened. All electrons are taken to have one mean free path λ, which isn't calculated. Correlations that make electrons heavier are left out.", "The remaining notes are on the crystal's structure and ground state.", "r²SCAN puts grey tin, the reference for Sn, about 0.1 eV per atom too far below white tin, the metal (against the real difference in Mehl et al., arXiv:2010.07168). So a metal's formation energy can be about 0.1 eV too high for each Sn atom, as our fit to measured intermetallics also finds, with a wide scatter. That changes its energy above the hull only where elemental Sn is a competing phase."], "values": {"plasma_frequency_eV": 6.63, "rms_fermi_velocity_1e5_m_per_s": 9.72, "resistivity_times_mean_free_path_1e-16_ohm_m2": 11.8, "lowest_plasma_frequency_eV": 6.12, "highest_plasma_frequency_eV": 7.27, "resistivity_times_mean_free_path_along_best_axis_1e-16_ohm_m2": 10.3, "resistivity_times_mean_free_path_along_worst_axis_1e-16_ohm_m2": 13.5}, "structure": {"cell": {"a": 5.209, "b": 12.573, "c": 6.784, "beta": 112.32}, "sites": [["Zn", "2a", 0, 0, 0], ["Zn", "4f", 0.25, 0.25, 0.5], ["Zn", "8j", 0.1082, 0.1139, 0.7237], ["Zn", "8j", 0.1765, 0.3229, 0.8534], ["Al", "2b", 0, 0.5, 0], ["Sn", "2d", 0, 0.5, 0.5]], "relaxed_in": "r²SCAN", "starting_structure": "a calculated one from the Alexandria database"}, "ground_state": {"method": "r²SCAN", "program": "dft", "energy_above_hull_meV_per_atom": 91, "magnetic_order": "none"}, "notes_on_the_results": {"notes": ["The plasma frequency is 7.27 eV at 4° from a, 6.46 along b and 6.12 at 4° from the normal to the ab plane, with a root mean square of 6.63. On their own k-mesh, these sums have 0.28 states per eV and atom at the Fermi level.", "The resistivity times λ is 10.3 × 10⁻¹⁶ Ω m² at 5° from a, 12.1 along b and 13.5 at 5° from the normal to the ab plane, with a harmonic mean of 11.8."]}, "run_times": {"this_property": ["r²SCAN single point with band energies, 13 runs (13 atoms, 240 k-points): from 10 s (bands at 125 k-points) to 62 s (bands at 1,570 k-points) on 16 vCPUs (AMD EPYC), summing to 6.2 min.", "BoltzTraP2, band interpolation and Boltzmann transport, 4 runs (13 atoms): from 14 s (6 bands, 125 irreducible k-points) to 31 s (7 bands, 2,215 irreducible k-points) on 4 vCPUs (Intel Xeon), summing to 77 s.", "BoltzTraP2, band interpolation and Boltzmann transport (13 atoms, 8 bands, 6,280 irreducible k-points): 6.5 min on 32 vCPUs (AMD EPYC).", "Together these used 5.2 vCPU-hours."]}}